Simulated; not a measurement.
{"formula": "ZrCu2P2", "space_group": "P-3m1", "property": "electric field gradients and quadrupole couplings", "method": {"name": "r²SCAN", "program": "dft", "known_error": "In our tests on 74 crystals, 83 quadrupole couplings of various elements lay typically 10% from the measured ones, and within 25% four times in five, though small ones can be far off."}, "notes": ["The gradients are for atoms at rest. Vzz is the tensor's principal value of largest size. A coupling is the size of eQVzz/h, for the isotope's tabulated quadrupole moment Q (Stone, IAEA, INDC(NDS)-0833, 2021)."], "caution": "Some of these results are doubtful; see the notes after them.", "structure": {"cell": {"a": 3.799, "c": 6.161}, "sites": [["Zr", "1a", 0, 0, 0], ["Cu", "2d", "1/3", "2/3", 0.3614], ["P", "2d", "1/3", "2/3", 0.748]], "relaxed_in": "r²SCAN", "starting_structure": "a calculated one from the Materials Project"}, "values": {"sites": {"Zr": {"Vzz_1e21_V_per_m2": -1.19, "asymmetry": 0.0, "isotope": "91Zr", "quadrupole_coupling_size_MHz": 5.05, "highest_NQR_line_MHz": 1.51}, "Cu": {"Vzz_1e21_V_per_m2": 0.92, "asymmetry": 0.0, "Vzz_axis": "along c (towards a neighbouring P)", "isotope": "63Cu", "quadrupole_coupling_size_MHz": 4.88, "highest_NQR_line_MHz": 2.44}, "P": {"Vzz_1e21_V_per_m2": 0.72, "asymmetry": 0.0}}}, "ground_state": {"method": "r²SCAN", "program": "dft", "energy_above_hull_meV_per_atom": 0, "magnetic_order": "none"}, "notes_on_the_results": {"notes": ["By Löwdin's projections, Cu's d orbitals hold 9.70 electrons, and dxy + dx²−y² − (dxz + dyz)/2 − dz² is 0.00, with z along the axis of Vzz. These counts move charge from anions to cations, so they compare only between sites with like neighbours, and to about 0.03 electron. A positive imbalance makes Vzz more positive, but uneven p orbitals, which aren't counted, often outweigh it.", "At Zr and P, a coarser mesh of k-points may change the gradient by up to a quarter, or by 0.04 × 10²¹ V/m² where it is small."]}, "run_times": {"this_property": ["r²SCAN single point with electric field gradients (5 atoms, 6,292 k-points): 13 s on 16 vCPUs (Intel Xeon).", "r²SCAN single point with electric field gradients (5 atoms, 3,087 k-points): 11 s on 4 vCPUs (AMD EPYC).", "r²SCAN single point (5 atoms, 1,352 k-points): 14 s on 4 vCPUs (Intel Xeon).", "Together these used 5.1 vCPU-minutes."]}}